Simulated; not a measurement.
{"formula": "SrNbF7", "space_group": "P2_1/m", "property": "relaxed structure and formation energy", "method": {"name": "r²SCAN", "program": "dft", "known_error": "On oxides and halides in our tests, it missed measured formation enthalpies by 0.07 eV per atom and volumes by 1% on average. Its competing phases and elements may have used any of our builds. Put on one zero, their energies agreed within 0.13 meV per atom in nine of ten, but about one magnetic run in fifty ended in another state."}, "notes": ["The hull is built from a list of measured and predicted phases of these elements, in the same method. Most of those were relaxed by a learned potential and then loosely by DFT, which in a few left the potential's cell as it was.", "In our tests the cohesive energies of 22 transition metals missed by 0.4 eV per atom on average, and a compound carries its elements' errors in proportion.", "A label such as F1 counts that element's sites, in the structure's order.", "The formation energy is relative to fcc Sr (ferromagnetic in r²SCAN, unlike the real metal; the moments lower that metal by about 8 meV per Sr atom), bcc Nb and F₂ molecules.", "Our list of phases has no other structure of this formula, so none was compared.", "The gap of a halide in r²SCAN is typically 25 to 35% too narrow, by our tests."], "values": {"formation_energy_eV_per_atom": -3.729, "energy_above_hull_meV_per_atom": 0, "cohesive_energy_eV_per_atom": 5.33, "band_gap_eV": 5.35, "gap_is_direct": false, "least_direct_gap_eV": 5.42, "density_g_per_cm3": 4.42, "volume_Å3_per_atom": 13.08, "magnetic_order": "none", "dimensions_of_bonding": 3, "is_polar": false, "nearest_neighbours_Å": {"Nb–F": 1.91, "Sr–F": 2.48}, "neighbours": {"Sr": "10 F at 2.48 to 2.87 Å", "Nb": "7 F at 1.91 to 2.02 Å", "F1, F3 and F5": "1 Nb at 1.91 to 1.96 Å and 1 Sr at 2.48 to 2.58 Å", "F2 and F4": "1 Nb at 1.99 to 2.02 Å and 2 Sr at 2.57 to 2.87 Å"}, "shortest_distances_of_other_pairs_Å": {"Sr–Nb": 3.63}, "lowest_mixture_of_other_formulas": [{"formula": "NbF5", "space_group": "C2/m", "share_of_atoms": 0.667, "formation_energy_eV_per_atom": -3.339, "structure_is_from": "the Materials Project"}, {"formula": "SrF2", "space_group": "Fm-3m", "share_of_atoms": 0.333, "formation_energy_eV_per_atom": -4.24, "structure_is_from": "the Materials Project"}], "energy_above_that_mixture_meV_per_atom": -89}, "structure": {"cell": {"a": 4.872, "b": 7.216, "c": 6.716, "beta": 94.32}, "sites": [["Sr", "2e", 0.0312, 0.25, 0.3193], ["Nb", "2e", 0.4642, 0.25, 0.783], ["F", "2e", 0.1667, 0.25, 0.9546], ["F", "2e", 0.5812, 0.25, 0.5055], ["F", "2e", 0.6491, 0.25, 0.0525], ["F", "4f", 0.1908, 0.0756, 0.6418], ["F", "4f", 0.325, 0.5267, 0.2153]], "relaxed_in": "r²SCAN", "before_relaxation": {"source": "a calculated one from the Open Quantum Materials Database", "space_group": "P2_1/m", "cell": {"a": 4.715, "b": 7.048, "c": 6.529, "beta": 94.13}, "sites": [["Sr", "2e", 0.0379, 0.25, 0.3212], ["Nb", "2e", 0.461, 0.25, 0.7897], ["F", "2e", 0.1334, 0.25, 0.9523], ["F", "2e", 0.5824, 0.25, 0.5002], ["F", "2e", 0.6294, 0.25, 0.0741], ["F", "4f", 0.1877, 0.0681, 0.6397], ["F", "4f", 0.3109, 0.5236, 0.205]]}}, "notes_on_the_results": {"notes": ["DFT reaches this structure both by itself and after a learned potential has taken the relaxation's first steps. No distortion of lower symmetry was looked for, except any that an order of spins or orbitals brings, so the crystal may be unstable against one.", "Through its 10 F, Sr shares a face with 1 Nb, edges with 2 Sr, and corners with 2 Sr and 7 Nb. Through its 7 F, Nb shares a face with 1 Sr, and corners with 7 Sr.", "The relaxed crystal is itself among the listed phases, one built by analogy with a form of SrTaF₇.", "No moments survive from a start with parallel spins.", "The band gap is indirect, from Γ to a point near k = (0.5, 0.27, −0.5). The least direct gap lies at Γ. Here k is in the reciprocal axes of the conventional cell."]}, "run_times": {"relaxation_and_ground_state": ["The learned potential PET-MAD, first guess at the structure, which DFT may not use (18 atoms): 15 s on 4 vCPUs (AMD EPYC).", "r²SCAN single point, 2 runs (18 atoms, spin-polarised): 17 s (40 k-points) and 18 s (48 k-points) on 4 vCPUs (AMD EPYC).", "r²SCAN single point (18 atoms, 168 k-points): 5 s on 16 vCPUs (AMD EPYC).", "r²SCAN relaxation, 2 runs (18 atoms): 6 s (36 k-points, 7 steps) and 7 s (40 k-points, 5 steps) on 16 vCPUs (AMD EPYC).", "r²SCAN single point with band energies, 2 runs (18 atoms, 40 k-points): 5 s (bands at 46 k-points) and 7 s (bands at 109 k-points) on 16 vCPUs (AMD EPYC).", "Together these used 11 vCPU-minutes."]}}